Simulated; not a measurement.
{"formula": "Na2HgTe2", "space_group": "Ibam", "property": "refractive index and optical absorption", "method": {"name": "r²SCAN+rVV10 by independent particles, moved to HSE06's gap, without excitons, local fields, phonons or spin–orbit coupling", "program": "dft", "known_error": "In our tests on 54 crystals with direct gaps over 1.2 eV, it missed the refractive index measured below the gap by 3% on average, while Abbe numbers were about a quarter too high, and absorption near the edge was often only half the measured."}, "notes": ["If p, d or f levels of Hg and Te form a band edge, spin–orbit coupling mixes them, which can shrink the spread between polarisations.", "The onsets share the error of HSE06's gap. In our tests on 150 semiconductors to which it gave 1 to 4 eV, HSE06 missed the measured gap by 0.3 eV on average, and was up to about 1 eV too narrow in ionic ones.", "The remaining notes are on the crystal's structure and ground state.", "Without spin–orbit coupling, a narrow gap in r²SCAN+rVV10 of a compound of Sb, Te, Hg or Tl can be too wide as well as too narrow.", "With spin–orbit coupling a gap in r²SCAN+rVV10 is usually too narrow, so it needn't be nearer the real one than the gap without."], "caution": "Some of these results are doubtful; see the notes after them.", "structure": {"cell": {"a": 7.252, "b": 12.489, "c": 6.73}, "sites": [["Na", "8j", 0.1668, 0.3748, 0], ["Hg", "4a", 0, 0, 0.25], ["Te", "8j", 0.2339, 0.1293, 0]], "relaxed_in": "r²SCAN+rVV10", "starting_structure": "a calculated one from the Alexandria database"}, "values": {"refractive_index_at_long_wavelengths": 2.74, "electronic_permittivity": 7.48, "refractive_index_at_589_nm": 3.53, "refractive_index_at_589_nm_by_polarisation": {"along a": 3.33, "along b": 3.52, "along c": 3.73}, "birefringence_at_long_wavelengths": 0.161, "birefringence_at_589_nm": 0.395, "abbe_number": null, "onset_of_direct_absorption_at_1_per_μm_eV": 1.8, "onset_above_band_gap_eV": 0.55, "onset_of_direct_absorption_at_10_per_μm_eV": 2.17, "direct_absorption_at_589_nm_per_μm": 8.1, "efficiency_of_an_ideal_solar_cell_0.5_μm_thick_by_direct_absorption_percent": 17.6}, "ground_state": {"method": "r²SCAN+rVV10", "program": "dft", "energy_above_hull_meV_per_atom": 16, "magnetic_order": "none"}, "notes_on_the_results": {"notes": ["Every transition is moved up by 0.28 eV, which makes the least direct gap 1.70 eV, as in HSE06. The band gap in HSE06 is 1.26 eV, and without phonons nothing is absorbed between the two.", "The transition across r²SCAN+rVV10's least direct gap, at Γ, is allowed: its Kane energy 2|p|²/m is 2.59 eV, as a mean over polarisations (0.00 along a, 0.00 along b and 7.8 along c).", "Some polarisation reaches 1 per μm at 1.73 eV, and at 1.86 eV all of them do, a spread of 0.13 eV. By axis, it is first reached at 1.81 eV along a, 1.86 eV along b and 1.73 eV along c.", "Up to 9 eV, the mean ε₂, smoothed by 0.1 eV, has peaks of 11 at 2.8 eV, 11 at 5.1 eV and 8.8 at 6.1 eV.", "Light of 589 nm lies above the direct gap, so the index there is the real part of a complex one, which we haven't tested and which can change fast with the wavelength. The mean index rises by 0.2357 from 656 to 486 nm, for an Abbe number of 10.8, which doesn't count, since the crystal absorbs at or near those wavelengths.", "Sunlight (AM1.5G) offers 37.2 mA/cm² above the band gap of 1.26 eV, of which a film 500 nm thick on a mirror, with no reflection at its front, absorbs 20.2 by direct transitions. With only the radiative loss of a perfect absorber with that gap, a film's efficiency would be 17.6%. With so indirect a gap a real film also absorbs with a phonon's help, as silicon does, and could be far more efficient.", "Spin–orbit coupling, which is left out, narrows the least direct gap by 0.23 eV, and may move the onsets by as much. The absorption at 589 nm could then be much stronger."]}, "run_times": {"this_property": ["HSE06 single point with band energies (10 atoms, 4×4×4 k-mesh, bands at 1 k-point): 29 s on 16 vCPUs (Intel Xeon).", "r²SCAN+rVV10 single point with independent-particle optics (10 atoms, 135 k-points, 124 bands, k·p interpolation between the k-points): 1.9 min on 4 vCPUs (Intel Xeon).", "r²SCAN+rVV10 single point with independent-particle optics (10 atoms, 135 k-points, 1 k-point for the optics, 17 empty bands): 60 s on 4 vCPUs (Intel Xeon).", "Together these used 19 vCPU-minutes."]}}